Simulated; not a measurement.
{"formula": "GaAs", "space_group": "F-43m", "property": "an insulator's quasiparticle gap, with spin–orbit coupling", "method": {"name": "G₀W₀ with spin–orbit coupling, starting from the crystal as relaxed in r²SCAN", "program": "dft", "run_in": "G₀W₀ with spin–orbit coupling", "as_run": ["G₀W₀ from r²SCAN, by the DFT code, on the structure that r²SCAN relaxed in the DFT code, with the screening's full dependence on frequency and without phonons. Each band edge is then moved as spin–orbit coupling moves it in r²SCAN."], "by_quantity": ["band gap, least direct gap: G₀W₀ from r²SCAN, plus r²SCAN's shift by spin–orbit coupling"], "in_general": "One step of many-body perturbation theory corrects the band edges, usually r²SCAN's. With elements beyond Ni, each then moves as spin–orbit coupling moves it in r²SCAN. Excitons and phonons are left out. On 23 heavy-atom crystals it missed measured gaps by 0.2 eV on average and 0.9 at worst, mostly too wide. Beyond those, CsF's was 0.8 too narrow. Copper's filled d levels make gaps about 1 eV too narrow, probably partly because our basis is incomplete. The DFT code calculates the quasiparticle levels, and r²SCAN's with and without the coupling. Our own scripts extrapolate the first in plane waves and k-points, interpolate them onto the crystal's denser bands, and add the coupling's effect.", "caveats": ["No parameter was fitted to measurement, but r²SCAN is G₀W₀'s usual start here because it came nearest to measured gaps in tests, which may have included this crystal."]}, "notes": ["G₀W₀ from r²SCAN, by the DFT code, on the structure that r²SCAN relaxed in the DFT code, with the screening's full dependence on frequency and without phonons. Each band edge is then moved as spin–orbit coupling moves it in r²SCAN."], "structure": {"cell": {"a": 5.666}, "sites": [["Ga", "4a", 0, 0, 0], ["As", "4c", 0.25, 0.25, 0.25]], "relaxed_in": "r²SCAN", "starting_structure": "a measured one from the Crystallography Open Database"}, "values": {"band_gap_by_G₀W₀_plus_r²SCAN's_shift_by_spin–orbit_coupling_in_eV": 1.35, "least_direct_gap_by_G₀W₀_plus_r²SCAN's_shift_by_spin–orbit_coupling_in_eV": 1.35, "excess_of_the_least_direct_gap_over_the_band_gap_by_G₀W₀_plus_r²SCAN's_shift_by_spin–orbit_coupling_in_eV": 0}, "notes_on_the_results": {"notes": ["Band gap in G₀W₀, with spin–orbit coupling: 1.35 eV, direct, at Γ. Without the coupling the band gap is 1.45 eV. The steps and the error that follow are of that gap.", "In r²SCAN, G₀W₀'s two edge states lie 0.96 eV apart. With bare exact exchange in place of r²SCAN's exchange and correlation they would lie 5.9 eV apart, so screening takes back 4.4 eV. The quasiparticles' weights Z are 0.78 at the top and 0.79 at the bottom.", "Convergence: 1000 k-points, with the screening and the empty bands cut off at 100 eV, give an unconverged 1.56 eV. Extrapolating the mesh, from 512 and 1000 points, changes that by +0.01 eV. Extrapolating the basis, by runs with harder PAW files and cutoffs of up to 600 eV on a coarser mesh, changes it by −0.11 eV. The numerical error is about ±0.06 eV, mostly from the basis."], "on_the_method": {"caveats": ["The numerical error is about ±0.06 eV, mostly from the basis."], "uncertainty_of_the_calculation": {"band gap": "0.06 eV"}}}, "run_times": {"this_calculation": ["G₀W₀@r²SCAN quasiparticle energies with their ground state, 6 runs (2 atoms): from 8 s (2×2×2 k-mesh, 117 bands, 100 eV screening cutoff) to 7.4 min (8×8×8 k-mesh, 117 bands, 100 eV screening cutoff) on 4 vCPUs (Intel Xeon), summing to 15 min.", "G₀W₀@r²SCAN quasiparticle energies with their ground state (2 atoms, 10×10×10 k-mesh, 117 bands, 100 eV screening cutoff): 5.0 min on 16 vCPUs (Intel Xeon).", "r²SCAN single point with band energies (2 atoms, 8×8×8 k-mesh, bands at 69 k-points): 8 s on 4 vCPUs (Intel Xeon).", "r²SCAN+SOC single point with band energies (2 atoms, 7×7×7 k-mesh, with a search for the band edges over many further k-points): 8 s on 4 vCPUs (Intel Xeon).", "Together these used 2.4 vCPU-hours."]}}